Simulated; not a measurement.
{"formula": "Ca3Rh4Ge4", "space_group": "Immm", "property": "orbital make-up of the electronic states", "method": {"name": "r²SCAN, with Löwdin's projections of the states", "program": "our DFT code", "known_error": "In our tests on 61 crystals, our DFT code and VASP agreed within 0.05 eV on a centre and 1 point on a share nine times in ten, but another choice of orbitals often changes a share by 10 to 60% of itself, and typically moves a centre by 0.1 eV, or by 0.3 for an early metal's d and 0.7 for a metal's p."}, "notes": ["Our DFT code projects the states on free atoms' orbitals, made orthogonal by Löwdin's method, and our own script averages over energy, so counts and shares are approximate.", "A shell's centre is the mean energy of the middle 80% of its filled states, over all its element's atoms, and its marks are the means around their 10% and 90% points. Its count includes its share of the bonds, so a formally empty shell has one too.", "Energies are from the Fermi level, and states are counted down to −12 eV, or −17 for Ge 4s and Ge 4p. A shell may have gaps between its marks, so its centre is a mean and needn't be a level. Weight in a distant band can pull a mark far out, and the centre too.", "Densities of states are of both spins, and are converged to about 5%, except beside narrow peaks and in dips. Those at the Fermi level are averaged over about 0.1 eV, so beside a steep edge they take in its tail.", "The rest of the states lies in shells that aren't named, such as most elements' outer s, or in no orbital, as between the atoms. Most metals' empty p shells aren't projected on, so their neighbours' counts and shares take in part of that weight.", "The empty d shell of Ca is projected on for the shares, and not for the counts.", "The d shell of Ca is wide enough to take in part of the neighbours' states, so its weight at the Fermi level can be too high."], "values": {"filled_shells": {"Rh 4d": {"electrons_per_atom": 8.5, "centre_eV": -2.49, "lower_mark_eV": -4.4, "upper_mark_eV": -1.1}, "Ge 4s": {"electrons_per_atom": 1.5, "centre_eV": -9.01, "lower_mark_eV": -10.2, "upper_mark_eV": -4.3}, "Ge 4p": {"electrons_per_atom": 3.1, "centre_eV": -3.14, "lower_mark_eV": -5.1, "upper_mark_eV": -0.6}}, "states_at_the_fermi_level_per_eV_per_atom": 0.41, "mean_states_per_eV_per_atom_in_ranges_from_the_fermi_level": {"−1.5 to 0 eV": 0.61, "−0.3 to 0 eV": 0.43, "0 to 0.3 eV": 0.36, "0 to 1.5 eV": 0.46}, "shares_at_the_fermi_level_percent": {"Ge 4p": 38, "Rh 4d": 35, "Ca 3d": 15, "Ge 4s": 3, "the rest": 8}, "states_at_the_fermi_level_per_eV_per_atom_of_its_element": {"Ca 3d": 0.23, "Rh 4d": 0.4, "Ge 4s": 0.03, "Ge 4p": 0.43}}, "structure": {"cell": {"a": 4.075, "b": 4.215, "c": 24.969}, "sites": [["Ca", "2a", 0, 0, 0], ["Ca", "4j", 0.5, 0, 0.1452], ["Rh", "4i", 0, 0, 0.2489], ["Rh", "4j", 0.5, 0, 0.4002], ["Ge", "4i", 0, 0, 0.4501], ["Ge", "4j", 0.5, 0, 0.3022]], "relaxed_in": "r²SCAN", "starting_structure": "a calculated one from the Alexandria database"}, "ground_state": {"method": "r²SCAN", "program": "our DFT code", "energy_above_hull_meV_per_atom": 54, "magnetic_order": "none"}, "notes_on_the_results": {"notes": ["Within 1.5 eV of the Fermi level the density of states, per eV and atom and averaged over about 0.1 eV, is highest (1.03) at the lower end of that range. Within 1.5 eV of the Fermi level it is lowest (0.33) at +0.30 eV.", "The remaining notes are on the crystal's structure and ground state.", "Another structure of this formula, one built by analogy with a form of Ca₃Ir₄Ge₄, in space group I-43m, lies 35 meV per atom below the crystal."]}, "run_times": {"this_property": ["Our DFT code, r²SCAN single point with density of states, 2 runs (11 atoms, 9×9×9 k-mesh, 16×16×16 k-mesh for the density of states): 1.8 min each on 16 vCPUs (Intel Xeon).", "Of these, the runs added for the analysis of the shells (methods run: r²SCAN) used 29 vCPU-minutes.", "Of these, the runs added for the analysis of the Fermi level (methods run: r²SCAN) used 28 vCPU-minutes.", "A calculation may also rest on runs that weren't added for it."]}}